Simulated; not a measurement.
{"formula": "ZnTa2O6", "space_group": "P321", "property": "electric field gradients and quadrupole couplings", "method": {"name": "r²SCAN", "program": "dft", "known_error": "In our tests on 74 crystals, 83 quadrupole couplings of various elements lay typically 10% from the measured ones, and within 25% four times in five, though small ones can be far off."}, "notes": ["The gradients are for atoms at rest. Vzz is the tensor's principal value of largest size. A coupling is the size of eQVzz/h, for the isotope's tabulated quadrupole moment Q (Stone, IAEA, INDC(NDS)-0833, 2021). A site's number counts its element's sites in the structure's order.", "Spin–orbit coupling is left out, which can move the gradients at and beside Ta. In our tests it moved some heavy elements' by next to nothing, and Bi's in Bi₂Se₃ by over half.", "The remaining notes are on the crystal's structure and ground state.", "In a wide-gap oxide of Ti, V, Nb, Ta, Mo or W, the gap in r²SCAN is typically 0 to 15% below the measured edge of absorption, by our tests."], "caution": "Some of these results are doubtful; see the notes after them.", "values": {"sites": {"Zn1": {"Vzz_1e21_V_per_m2": 1.4, "asymmetry": 0.0, "Vzz_axis": "along c", "isotope": "67Zn", "quadrupole_coupling_size_MHz": 4.12, "highest_NQR_line_MHz": 1.24}, "Zn2": {"Vzz_1e21_V_per_m2": 1.28, "asymmetry": 0.0, "Vzz_axis": "along c", "isotope": "67Zn", "quadrupole_coupling_size_MHz": 3.79, "highest_NQR_line_MHz": 1.14}, "Ta1": {"Vzz_1e21_V_per_m2": -10.5, "asymmetry": 0.79, "isotope": "181Ta", "quadrupole_coupling_size_MHz": 805, "highest_NQR_line_MHz": 161}, "Ta2": {"Vzz_1e21_V_per_m2": 16.7, "asymmetry": 0.97, "isotope": "181Ta", "quadrupole_coupling_size_MHz": 1281, "highest_NQR_line_MHz": 247}, "O1": {"Vzz_1e21_V_per_m2": -3.71, "asymmetry": 0.09, "isotope": "17O", "quadrupole_coupling_size_MHz": 2.3, "highest_NQR_line_MHz": 0.688}, "O2": {"Vzz_1e21_V_per_m2": -3.33, "asymmetry": 0.24, "isotope": "17O", "quadrupole_coupling_size_MHz": 2.06, "highest_NQR_line_MHz": 0.611}, "O3": {"Vzz_1e21_V_per_m2": -4.14, "asymmetry": 0.89, "isotope": "17O", "quadrupole_coupling_size_MHz": 2.56, "highest_NQR_line_MHz": 0.689}}}, "structure": {"cell": {"a": 8.702, "c": 4.572}, "sites": [["Zn", "1a", 0, 0, 0], ["Zn", "2d", "1/3", "2/3", 0.4902], ["Ta", "3e", 0.6371, 0, 0], ["Ta", "3f", 0.3027, 0, 0.5], ["O", "6g", 0.0995, 0.541, 0.7392], ["O", "6g", 0.111, 0.8786, 0.7624], ["O", "6g", 0.2105, 0.7805, 0.2557]], "relaxed_in": "r²SCAN", "starting_structure": "a calculated one from the Alexandria database"}, "ground_state": {"method": "r²SCAN", "program": "dft", "energy_above_hull_meV_per_atom": 17, "magnetic_order": "none"}, "notes_on_the_results": {"notes": ["Where the asymmetry is near 1, Vzz's sign and axis say little.", "The remaining notes are on the crystal's structure and ground state.", "The crystal lies 17 meV per atom above another structure of this formula, a measured one (COD 2002311) in space group Pbcn."]}, "run_times": {"this_property": ["r²SCAN single point with electric field gradients (27 atoms, 180 k-points): 12 s on 16 vCPUs (AMD EPYC)."]}}